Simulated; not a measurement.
{"property": "capture of carriers at a defect's level", "host": "4H-SiC", "formula": "SiC", "space_group": "P6_3mc", "defect": "P on a site of C next to an interstitial H", "symbol": "P_C–H_i", "level": "(+2/+1)", "lies_on": "the quasi-cubic site of C", "method": "Every value is calculated by DFT, and not measured, in our plane-wave PAW DFT code. Each is under its method's name: the screened hybrid HSE06; DD-r²SCAN, which is r²SCAN with a share of 1/ε∞ = 0.151 of unscreened exact exchange; the middle-range hybrid HISS; or plain r²SCAN, whose gap is too narrow. The cell has 160 sites, on r²SCAN's lattice, with a shifted 2×2×2 k-mesh and smooth cutoffs centred on 480 eV (HSE06 and HISS) and 510 eV (DD-r²SCAN and r²SCAN). Each charge's start came from a search of many sites, shapes and spins in r²SCAN and HSE06, on an earlier build. HSE06 relaxed those starts. To find two states that a downhill path joins, one charge's structure is then given the other charge and relaxed. Each method relaxed both states at those spins, and followed each along the line through the minima, with closed shells kept unpolarised. Lower electronic states were searched for at both minima's structures, and not at the other points. The points take a looser SCF tolerance than the default, which moved a test's energy by under 0.2 meV. Where the carrier leaves its orbital on the defect, the difference of the two curves is extended as a straight line. Levels have Kumagai and Oba's correction (Phys. Rev. B 89, 195205), and count from that method's own band edges. The ions beyond the cell are added, as a second vibration that a point charge displaces, to the relaxation energies, Huang–Rhys factors, light, barriers and cross-sections. Cross-sections follow Alkauskas, Yan and Van de Walle (Phys. Rev. B 90, 075202), on each method's anharmonic curves. All take HSE06's electron–phonon coupling with the bands within 26 meV of the edge, uncorrected for the cell's charge, and a point charge's Sommerfeld factor at HSE06's harmonic mean mass. That analysis is by our own code. There is no spin–orbit coupling, dispersion term, vibrational entropy or narrowing of the gap by vibrations.", "lab_check": {"result": "This kind missed most of the marks that were set before it was compared with measurements. Only its levels passed. The figures are HSE06's, mostly for Si, Ge and GaN, and no gate oxide or silicon nitride was checked.", "levels": "Passed in HSE06 and DD-r²SCAN, and missed in the other two. 55 of 57 were found, and missed by 0.13 eV on average (10% of the gap), and by up to 0.67. DD-r²SCAN's missed by 0.13, HISS's by 0.18 and r²SCAN's by 0.28. Differences within a host missed by 0.14 eV, which is 90% of their mean size, though those over 0.2 eV had the right sign in 93% of pairs. The only three in oxides (Ga₂O₃ and ZnO) were all about 0.4 eV too shallow (34 to 71% of their depth). HSE06's gaps of GaN and AlN are 8% too narrow, and the other hybrids' 5 to 16% too wide. Oxides' gaps may be further off.", "relaxation_energies": "Missed. 20 were too large by 0.17 eV on average (53% of the measured mean), as an offset and not a factor, and the other hybrids' were larger still. In GaN about 0.07 eV of that comes from how the measured ones are defined. Changes within a host were good to 28%, and those over 0.1 eV had the right sign in 96% of pairs. Ten phonon energies were 37% too low, largely as they leave out the ions beyond the cell.", "light": "Missed. All 16 energies were too low, by 0.45 eV on average (17%; DD-r²SCAN's missed by 12% and HISS's by 11%) and by up to 1.3 in ZnO, though changes over 0.2 eV within a host all had the right sign. Ten widths in GaN were within 11% on average, but their order was unreliable.", "cross_sections": "Missed badly. 30 of 44 got a value. The 16 that release under three times their relaxation energy were off by a median factor of 10, and by up to 10⁵. The other 14 were off by a median factor of about 6,000, and by up to 10¹⁰ or more, nearly all too low, as were all 7 at attractive centres.", "barriers": "Missed. The cross-sections' own had a value for only 11, which missed by 0.02 eV on average, or as much as their size. Of the 16 classical barriers on the curves, 8 were under 0.1 eV, and the rest were 0.12 to 2.3 eV. So a high barrier or a small cross-section here doesn't show that the real capture is slow."}, "known_error": "A random sample, of 69 levels of 25 defects, was repeated in HSE06 in a cell about twice as large, at one k-point. In gaps over 2 eV the levels moved by 0.3% of the gap on average, the relaxation energies by 1.5% of their mean and the barriers by 5% of theirs. In narrower gaps those were 1.3%, 7% and 27%, the last mostly in a few cases. Cross-sections typically moved under twofold, but at worst by over 10⁵ (in Ge). By the later, fuller set of those repeats, about one in nine distances between the minima, and one in seven Huang–Rhys factors, moved by 10% or more. Searching 26 crossings in all coordinates changed their barriers by about 20% of their mean, and lowered 5 by over 0.1 eV. In a small cell, VASP's HSE06 repeated 172 sums of the two relaxation energies to 0.3% of their mean in the wider gaps, and to 0.5% in the narrower. In one more it ended in another electronic state, and was 55% higher. A barrier that rests on an extended curve is rough. Searching 61 defects again, with three times the random moves, found a lower state at 7 of their 183 stable charges (4%).", "definitions": "Q is the mass-weighted distance along the straight line from the higher charge's minimum (x = 0) to the lower's (x = 1). A charge's relaxation energy is its energy at the other's structure above its own minimum. Its phonon energy is from the cell's curvature along Q about that minimum, and its Huang–Rhys factor counts the phonons in its relaxation. A barrier on the curves is the least classical energy at which the two states meet, with the carrier at its band's edge. Tunnelling or a crossing off the line can make a real activation energy far lower, and a repulsive centre's field adds to it. Marcus's is (released − λ)²/4λ, for the mean relaxation energy λ, where the two are within twofold. A capture is inverted if it releases more than the final charge's relaxation energy. Light's energies are vertical ones, between the level and that band's edge. They're given where they lie in the gap and both charges keep the carrier on the defect, and don't show that it glows. A width is at half height, for a Gaussian. It takes one vibration along the line for all those in the cell, and so is narrower than they would give wherever soft and stiff ones both take part. A cross-section is for direct capture by many phonons alone, into one final structure, and is the coefficient over √(3kT/m), with the density-of-states mass. It leaves out capture through excited or hydrogen-like states, other vibrations, Auger capture and light, so a real one can be far larger. The carrier is taken to be in its band, though many oxides trap holes by themselves. A host's atom between the sites, with an empty site beside it, has sometimes just swung aside by about 1 Å, with its bonds whole. A small v is a vacancy.", "notes_with_values_in_HSE06_unless_they_name_another_method": ["Some of these results are doubtful; see the notes after them."], "band_gap_eV": {"HSE06": 3.14, "DD-r²SCAN": 3.5, "HISS": 3.68, "r²SCAN": 2.61}, "level_above_valence_band_eV": {"HSE06": 2.69, "DD-r²SCAN": 2.79, "HISS": 3.08, "r²SCAN": 2.17}, "distance_between_the_minima_u½Å": {"HSE06": 1.8, "DD-r²SCAN": 1.32, "HISS": 1.3, "r²SCAN": 1.22}, "longest_move_of_an_atom_Å": {"HSE06": 0.66, "DD-r²SCAN": 0.47, "HISS": 0.39, "r²SCAN": 0.49}, "part_of_each_relaxation_energy_from_ions_beyond_the_cell_eV": 0.09, "states": [{"charge": 2, "net_spin_μB": 0, "structure_in_HSE06": "One P lies on a 4-fold site of C, with 4 Si at 2.15 to 2.16 Å and 1 H at 2.51 Å. One H lies between the sites, with 1 C at 1.11 Å. Those two atoms are 2.51 Å apart.", "relaxation_energy_eV": {"HSE06": 0.44, "DD-r²SCAN": 0.5, "HISS": 0.58, "r²SCAN": 0.34}, "phonon_energy_meV": {"HSE06": 49, "DD-r²SCAN": 51, "HISS": 52, "r²SCAN": 49}, "Huang_Rhys_factor": {"HSE06": 7.9, "DD-r²SCAN": 8.7, "HISS": 10.0, "r²SCAN": 5.9}}, {"charge": 1, "net_spin_μB": 1, "structure_in_HSE06": "One P lies on a 4-fold site of C, with 4 Si at 2.15 to 2.16 Å. One H lies between the sites, with 1 C at 1.13 Å. Those two atoms are 3.04 Å apart. Of the host's other atoms, these have drawn apart: Si–C from 1.89 to 2.76 Å.", "relaxation_is_a_rough_one_from_an_extended_curve_in": "HSE06, DD-r²SCAN, HISS and r²SCAN", "relaxation_energy_eV": {"HSE06": 0.49, "DD-r²SCAN": 0.46, "HISS": 0.48, "r²SCAN": 0.32}, "phonon_energy_meV": {"HSE06": 55, "DD-r²SCAN": 53, "HISS": 51, "r²SCAN": 51}, "Huang_Rhys_factor": {"HSE06": 8.0, "DD-r²SCAN": 7.6, "HISS": 8.3, "r²SCAN": 5.4}}], "electron_capture": {"reaction": "P_C–H_i(+2) + e⁻ → P_C–H_i(+1)", "centre": "attractive", "energy_released_eV": {"HSE06": 0.45, "DD-r²SCAN": 0.71, "HISS": 0.61, "r²SCAN": 0.44}, "barrier_rests_on_an_extended_curve_in": "HSE06, DD-r²SCAN, HISS and r²SCAN", "barrier_on_the_curves_eV": {"HSE06": 0.0, "DD-r²SCAN": 0.05, "HISS": 0.01, "r²SCAN": 0.01}, "Marcus's_barrier_eV": {"HSE06": 0.0, "DD-r²SCAN": 0.03, "HISS": 0.0, "r²SCAN": 0.01}, "absorbed_light_that_frees_the_carrier_eV": {"HSE06": 0.89, "DD-r²SCAN": 1.21, "HISS": 1.18, "r²SCAN": 0.78}, "doubts_on_the_cross_section": "A value over 1.2e-13 cm² passes what s-wave scattering allows at 300 K, so it only shows that the capture is very fast.", "direct_multiphonon_cross_section_at_300_K_cm²": {"HSE06": 4.3e-12, "DD-r²SCAN": 7.4e-13, "r²SCAN": 1.4e-12}, "its_range_among_the_hybrids_in_decades": 0.8, "in_HSE06": {"coupling_eV_per_u½Å": 0.18, "coupling_taken_at": "P_C–H_i(+1)", "Sommerfeld_factor_at_300_K": 19.0, "coefficient_at_300_K_cm³_per_s": 8.5e-05, "cross_section_cm²": {"150 K": 9.2e-12, "450 K": 2.6e-12}, "its_activation_energy_near_300_K_eV": -0.03}}, "hole_capture": {"reaction": "P_C–H_i(+1) + h⁺ → P_C–H_i(+2)", "centre": "repulsive", "energy_released_eV": {"HSE06": 2.69, "DD-r²SCAN": 2.79, "HISS": 3.08, "r²SCAN": 2.17}, "barrier_on_the_curves_eV": {"HSE06": "over 2.5", "DD-r²SCAN": "over 2.5", "HISS": "over 2.5", "r²SCAN": "over 2.5"}, "Marcus's_barrier_eV": {"HSE06": "over 2.5", "DD-r²SCAN": "over 2.5", "HISS": "over 2.5", "r²SCAN": "over 2.5"}, "emitted_light_eV": {"HSE06": 2.25, "DD-r²SCAN": 2.29, "HISS": 2.5, "r²SCAN": 1.83}, "its_width_at_0_K_eV": {"HSE06": 0.31, "DD-r²SCAN": 0.38, "HISS": 0.43, "r²SCAN": 0.31}, "doubts_on_the_cross_section": "In HSE06 the capture releases over three times its relaxation energy, where one vibration gives far too little, and other routes usually take over.", "direct_multiphonon_cross_section_at_300_K_cm²": {"HSE06": "under 1e-24", "DD-r²SCAN": "under 1e-24", "r²SCAN": "under 1e-24"}, "in_HSE06": {"coupling_eV_per_u½Å": 0.0065, "coupling_taken_at": "P_C–H_i(+1)", "Sommerfeld_factor_at_300_K": 0.0028}}, "agreement_between_methods": {"the_level_lies": {"in the gap's upper half": "HSE06, DD-r²SCAN, HISS and r²SCAN"}, "the_lower_barrier_on_the_curves_is": {"the electron's": "HSE06, DD-r²SCAN, HISS and r²SCAN"}, "the_electron's_capture_is": {"not inverted": "HSE06", "inverted": "DD-r²SCAN, HISS and r²SCAN"}, "the_hole's_capture_is": {"inverted": "HSE06, DD-r²SCAN, HISS and r²SCAN"}, "range_of_λ_among_the_hybrids_as_percent_of_its_mean": 13}, "atoms_in_HSE06": {"orbital_that_takes_the_carrier": "By Löwdin's projections at x = 0.67 and one k-point, which can make like atoms differ, it has 30% on Si1 (mostly p) and 13% on C1 (mostly p), and 20% on the half of the atoms that is furthest from the defect.", "columns": "atom | place at x = 0, in Å from the defect's middle | move to x = 1, in Å | moments at x = 0 and 1, in μB | Bader charges likewise", "nearest_atoms": ["H1 | -0.49 -1.10 -0.35 | -0.55 -0.38 -0.02 | 0.00 0.05 | -0.15 -0.20", "P1 | 0.49 1.10 0.35 | -0.01 -0.03 -0.01 | 0.00 0.01 | -2.11 -2.12", "C1 | -1.03 -1.58 0.49 | -0.05 -0.04 0.27 | 0.00 0.14 | -2.08 -2.24", "Si1 | -1.10 -1.60 -1.87 | 0.05 0.04 -0.14 | 0.00 0.24 | 2.83 2.59", "Si2 | -1.27 0.16 1.17 | 0.00 -0.02 0.03 | 0.00 0.02 | 2.81 2.83", "C2 | 0.49 -0.71 -2.22 | 0.05 0.03 -0.07 | 0.00 0.03 | -2.84 -2.90", "Si3 | 0.49 3.12 1.08 | 0.00 -0.02 -0.01 | 0.00 0.00 | 2.81 2.80", "Si4 | 2.24 0.10 1.09 | -0.01 0.00 0.00 | 0.00 0.00 | 2.81 2.80", "Si5 | 0.48 1.11 -1.81 | 0.01 -0.01 -0.01 | 0.00 0.01 | 2.83 2.83", "Si6 | 0.54 -2.49 1.07 | -0.02 0.01 0.03 | 0.00 0.02 | 2.87 2.88", "C3 | -2.62 -0.67 -2.18 | -0.01 0.01 -0.05 | 0.00 0.02 | -2.87 -2.88", "Si7 | -2.63 -2.49 0.98 | -0.02 -0.02 0.11 | 0.00 0.02 | 2.87 2.88", "Si8 | 0.50 -0.69 -4.12 | 0.02 0.01 -0.04 | 0.00 0.02 | 2.87 2.87", "Si9 | -2.62 -0.66 -4.09 | -0.01 0.01 -0.02 | 0.00 0.02 | 2.86 2.86"]}, "curves_in_HSE06": {"columns": "x | Q in u½Å | the cell's energy in eV above its own minimum, of P_C–H_i(+2) | of P_C–H_i(+1). Brackets mark a point that the curve leaves out, as one charge's electrons are changing their state there or before it, and a dash one that wasn't obtained.", "points": ["-1.41 | -2.55 | 2.579 | –", "-1.02 | -1.84 | 1.374 | (1.128)", "-0.68 | -1.23 | 0.608 | (0.754)", "-0.45 | -0.81 | 0.247 | (0.403)", "0.00 | 0.00 | 0.000 | (0.142)", "0.17 | 0.30 | 0.022 | (0.145)", "0.33 | 0.60 | 0.071 | (0.161)", "0.50 | 0.90 | 0.127 | (0.146)", "0.67 | 1.20 | 0.184 | 0.089", "0.83 | 1.50 | 0.251 | 0.028", "1.00 | 1.80 | 0.348 | 0.000", "1.39 | 2.51 | 0.829 | 0.236", "1.61 | 2.91 | 1.309 | 0.609", "1.91 | 3.45 | 2.205 | 1.374", "2.27 | 4.09 | 3.530 | 2.512"]}, "host_crystal": {"primitive_cell_Å": ["3.0779 0.0000 0.0000", "-1.5390 2.6655 0.0000", "0.0000 0.0000 10.0772"], "supercell_matrix": [[0, 4, 0], [2, -1, -1], [-5, -2, 0]], "nearest_image_Å": 12.3, "means_over_directions_in_r²SCAN": {"optical_permittivity": 6.64, "static_permittivity": 10.0, "mean_longitudinal_optical_phonon_meV": 121}, "masses_of_one_band_and_valley_in_HSE06": {"electron": {"density_of_states": 0.35, "harmonic_mean": 0.34}, "hole": {"density_of_states": 1.6, "harmonic_mean": 0.68}}}, "notes_on_the_results": {"notes_with_values_in_HSE06_unless_they_name_another_method": ["This P_C–H_i(+1) lies 0.89 eV above the lowest that was found at that charge, which lies on the hexagonal site of C. The level between the two charges' lowest states, which needs a change of site, is at 1.80 eV from the valence band's edge.", "In P_C–H_i(+1) the parts have moved apart.", "In the search for starts this pair at +2 lay above its separated parts at every Fermi level, so there it isn't bound, and would last only while they can't move.", "In HSE06 an atom moves by over 0.6 Å, so one straight vibration describes the change only roughly.", "In HISS an atom ended over 0.25 Å from its start, so the values are for another structure than HSE06's."]}, "run_times": ["HSE06 relaxation and search for lower electronic states in our DFT code, 4 runs (161 atoms): 26 to 46 s each on one H100.", "HSE06 in our DFT code: both charges' relaxations, the points of both curves, and the searches for lower electronic states (161 atoms): 222 s on one H100.", "HSE06 relaxation of the perfect supercell, and band edges in the primitive cell, in our DFT code (160 atoms): 14 s on one H200.", "HSE06 electron–phonon couplings with the band edges in our DFT code (161 atoms): 94 s on one H100.", "DD-r²SCAN in our DFT code: both charges' relaxations, the points of both curves, and the searches for lower electronic states (161 atoms): 282 s on one H100.", "DD-r²SCAN relaxation of the perfect supercell, and band edges in the primitive cell, in our DFT code (160 atoms): 15 s on one H200.", "HISS in our DFT code: both charges' relaxations, the points of both curves, and the searches for lower electronic states (161 atoms): 270 s on one H100.", "HISS relaxation of the perfect supercell, and band edges in the primitive cell, in our DFT code (160 atoms): 38 s on one H200.", "r²SCAN in our DFT code: both charges' relaxations, the points of both curves, and the searches for lower electronic states (161 atoms): 1,335 s on 32 vCPUs (AMD EPYC 9755).", "r²SCAN relaxation of the perfect supercell, and band edges in the primitive cell, in our DFT code (160 atoms): 17 s on 32 vCPUs (AMD EPYC)."]}